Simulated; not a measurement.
{"formula": "C18H17NO4", "space_group": "P2_1", "property": "spin–orbit splittings at the band edges", "method": {"name": "r²SCAN with spin–orbit coupling", "program": "dft", "known_error": "In our tests on 11 semiconductors with no atom heavier than tellurium, r²SCAN's split-off energies were typically 5% under the measured ones (in Carrier and Wei, arXiv:cond-mat/0403409), while its gaps are usually too narrow, and its spin splittings have had only one test against measurement (Sakano et al., arXiv:1205.3005)."}, "notes": ["The bands, and so the gap, were made self-consistent with spin–orbit coupling, with no atom moved.", "Coordinates of k are in the reciprocal axes of the conventional cell.", "The remaining notes are on the crystal's structure and ground state.", "In a crystal of molecules, the gap in r²SCAN+rVV10 was typically 35 to 45% narrower than by G₀W₀ in our tests."], "values": {"r²SCAN_gap_without_the_coupling_eV": 2.56, "r²SCAN_gap_with_the_coupling_eV": 2.56, "valence_top_at": "near k = (0.5, 0, −0.17)", "conduction_bottom_at": "near k = (0, 0.33, 0)", "valence_spin_splitting_meV": 0, "valence_spin_splitting_coefficient_α_eV_Å": "under 0.05", "conduction_spin_splitting_meV": 0}, "structure": {"cell": {"a": 5.33, "b": 12.616, "c": 10.821, "beta": 92.23}, "sites": [["C", "2a", -0.0088, 0, 0.189], ["C", "2a", 0.0426, 0.5913, 0.9], ["C", "2a", 0.0418, 0.8233, 0.3434], ["C", "2a", 0.0398, 0.0686, 0.9652], ["C", "2a", 0.0576, 0.2411, 0.2409], ["C", "2a", 0.1245, 0.9566, 0.9411], ["C", "2a", 0.1585, 0.6065, 0.1286], ["C", "2a", 0.1693, 0.3339, 0.7354], ["C", "2a", 0.1693, 0.3917, 0.3702], ["C", "2a", 0.1943, 0.4221, 0.8115], ["C", "2a", 0.2031, 0.9885, 0.2671], ["C", "2a", 0.2274, 0.9007, 0.3445], ["C", "2a", 0.2337, 0.3241, 0.2799], ["C", "2a", 0.2755, 0.5563, 0.4993], ["C", "2a", 0.2872, 0.2058, 0.046], ["C", "2a", 0.3161, 0.479, 0.4125], ["C", "2a", 0.3664, 0.089, 0.5914], ["C", "2a", 0.4803, 0.6275, 0.496], ["H", "2a", 0.034, 0.4025, 0.0529], ["H", "2a", -0.0104, 0.3822, 0.4126], ["H", "2a", 0.0635, 0.7555, 0.4046], ["H", "2a", 0.0886, 0.6019, 0.2218], ["H", "2a", 0.1188, 0.5604, 0.5593], ["H", "2a", 0.2145, 0.688, 0.1098], ["H", "2a", 0.1962, 0.9512, 0.8482], ["H", "2a", 0.2401, 0.6147, 0.9033], ["H", "2a", 0.1895, 0.1148, 0.6256], ["H", "2a", 0.2711, 0.9312, 0.0074], ["H", "2a", 0.3156, 0.2742, 0.7381], ["H", "2a", 0.3245, 0.5562, 0.1243], ["H", "2a", 0.3592, 0.4297, 0.8728], ["H", "2a", 0.3499, 0.0482, 0.2689], ["H", "2a", 0.393, 0.8929, 0.4052], ["H", "2a", 0.4089, 0.3314, 0.2338], ["H", "2a", 0.5097, 0.6975, 0.552], ["O", "2a", 0.1311, 0.7174, 0.7042], ["O", "2a", 0.2615, 0.1362, 0.9532], ["O", "2a", 0.4443, 0.2749, 0.0477], ["O", "2a", 0.4612, 0.9992, 0.6429], ["N", "2a", 0.1103, 0.1835, 0.1337]], "relaxed_in": "r²SCAN+rVV10", "starting_structure": "a measured one from the Crystallography Open Database"}, "ground_state": {"method": "r²SCAN+rVV10", "program": "dft", "energy_above_hull_meV_per_atom": 203, "magnetic_order": "none"}, "notes_on_the_results": {"notes": ["Without the coupling, neither edge is a threefold level that lies clear of the other bands, so no split-off energy is given.", "Spins at the valence edge: the band's two branches lie within 1 meV of each other. Near the zone-boundary point k = (0.5, 0, 0) they have no splitting that is linear in k, or one with a coefficient under 0.05 eV Å.", "Spins at the conduction edge: the band's two branches lie within 1 meV of each other. The edge lies 0.083 Å⁻¹ from the zone-boundary point k = (0, 0.5, 0), where time reversal makes them meet, and 3.3 meV lower than the band there. That is more than the splitting, so the edge has been moved by something else, and no linear coefficient describes it.", "The remaining notes are on the crystal's structure and ground state.", "Its volume ends 8% smaller than in the measured structure from which it began. The calculation leaves out thermal and zero-point expansion."]}, "run_times": {"this_property": ["r²SCAN single point, 2 runs (80 atoms): 23 s (20 k-points) and 46 s (63 k-points) on 16 vCPUs (Intel Xeon).", "r²SCAN single point with band energies, 2 runs (80 atoms, 20 k-points): 42 s (bands at 16 k-points) and 60 s (bands at 47 k-points) on 16 vCPUs (Intel Xeon).", "r²SCAN+SOC single point with band energies (80 atoms, 20 k-points, with a search for the band edges over many further k-points): 6.2 min on 16 vCPUs (Intel Xeon).", "Together these used 2.4 vCPU-hours."]}}